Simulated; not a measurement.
{"formula": "InAl2CrS6", "space_group": "C2/c", "property": "lattice thermal conductivity", "of": {"temperature_K": 300}, "method": {"name": "the phonons' Boltzmann equation with three-phonon, four-phonon and isotope scattering but none by spins, and wave-like tunnelling between branches, on forces from r²SCAN", "program": "The DFT code, phono3py 4.13 and FourPhonon 1.3, with our own scripts for the force constants", "known_error": "In our test of r²SCAN near 300 K on 44 crystals that are bonded in three dimensions, it lay typically 13% above single crystals' measured values and 50% above polycrystals', and one in ten was off by a factor of 2. None of those was a metal or a magnet, or held hydrogen."}, "notes": ["The crystal is taken as perfectly ordered, and any mixing of its elements on one kind of site, as in a solid solution, would usually lower the conductivity, and greatly if their masses differ widely.", "The conductivity is a mean over directions, for the perfect lattice as it is at 0 K, whether or not that survives to this temperature.", "The force constants were fitted to the forces in 70 randomly displaced supercells, with Born charges found by perturbation theory with PBEsol+U, on the crystal as relaxed in that, with a U of 2.8 eV on Cr.", "The forces are those of the ferromagnetic state that was calculated, at 0 K. Heat that the spins carry is left out, and so is their scattering of phonons. That scattering would lower the lattice's part, above all where the spins are disordered. In our test at 300 K, MnF₂, MnO and MnTe, and NiO and Fe₂O₃ with a U, came out at 0.7 to 1.4 times their measured conductivities, but Cr₂O₃ at 3.4 times.", "The strongest bonds set the cubic forces' share, which says little of a loosely held atom.", "The carriers' medians are weighted by the heat that each mode carries, and that of the free path needn't be the product of the other two. These medians follow whichever modes still carry the heat, so more scattering can raise them.", "Branches are counted from the lowest at each wavevector.", "The phonons' mesh has 350 wavevectors, and a listed mode's share of the heat is that of all its equivalent wavevectors together. The modes nearest Γ also stand for the longer waves that the mesh misses, so their shares, and those of the lowest frequencies, depend on the mesh.", "Tunnelling between branches is in the conductivity, and is left out of the shares of the heat and of the medians.", "An element's sites are numbered in the order in which the structure lists them.", "The heat capacity and the diffusivity too are the vibrations' alone.", "Wavevectors q are in the reciprocal axes of the conventional cell.", "The remaining notes are on the crystal's structure and ground state.", "r²SCAN can choose the wrong magnetic order, or give one to a crystal that really has none."], "caution": "The crystal's structure or ground state is in some doubt; see the notes after the results.", "values": {"conductivity_W_per_m_K": 4.4, "conductivity_by_axis_W_per_m_K": {"a": 3.7, "b": 4.2, "c": 5.2}, "isotopically_pure_conductivity_W_per_m_K": 4.4, "conductivity_in_100_nm_grains_W_per_m_K": 2.3, "conductivity_by_axis_within_one_100_nm_grain_W_per_m_K": {"a": 2.0, "b": 2.0, "c": 2.7}, "frequency_below_which_heat_is_carried_in_100_nm_grains_cm-1": {"50%": 57, "90%": 220}, "percent_of_heat_by_the_lowest_three_branches_in_100_nm_grains": 66, "lattice_thermal_diffusivity_mm2_per_s": 2.5, "isochoric_heat_capacity_MJ_per_m3_K": 1.78, "heat_carriers": {"median_free_path_nm": 100, "median_speed_km_per_s": 3.2, "median_lifetime_ps": 31, "percent_of_heat_capacity_that_carries_half_the_heat": 0.3}, "frequency_below_which_heat_is_carried_cm-1": {"50%": 46, "90%": 130}, "percent_of_heat_by_frequency_cm-1": {"0 to 25": 8, "25 to 50": 51, "50 to 75": 25, "75 to 100": 3, "100 to 125": 2, "125 to 150": 2, "150 to 175": 1, "175 to 200": 1, "200 to 225": 1, "over 225": 5}, "percent_of_heat_by_branch": {"1": 23, "2": 34, "3": 26, "4": 3, "5": 0, "6": 0, "7 to 60": 14}, "modes_that_carry_the_most_heat": [{"branch": 3, "at": "q = (0, 1/5, 0)", "equivalent_wavevectors": 2, "frequency_cm-1": 37, "speed_km_per_s": 5.9, "lifetime_ps": 68, "percent_of_heat": 5.7}, {"branch": 2, "at": "q = (0, 0, 1/7)", "equivalent_wavevectors": 2, "frequency_cm-1": 28, "speed_km_per_s": 3.6, "lifetime_ps": 100, "percent_of_heat": 4.2}, {"branch": 3, "at": "q = (0, 0, 1/7)", "equivalent_wavevectors": 2, "frequency_cm-1": 48, "speed_km_per_s": 6.0, "lifetime_ps": 34, "percent_of_heat": 3.8}, {"branch": 2, "at": "q = (0, 1/5, 0)", "equivalent_wavevectors": 2, "frequency_cm-1": 24, "speed_km_per_s": 3.8, "lifetime_ps": 100, "percent_of_heat": 3.6}, {"branch": 2, "at": "q = (0, 1/5, 1/7)", "equivalent_wavevectors": 4, "frequency_cm-1": 35, "speed_km_per_s": 3.5, "lifetime_ps": 52, "percent_of_heat": 3.1}, {"branch": 3, "at": "q = (1/5, 0, 0)", "equivalent_wavevectors": 2, "frequency_cm-1": 34, "speed_km_per_s": 5.8, "lifetime_ps": 42, "percent_of_heat": 3.1}, {"branch": 2, "at": "q = (1/5, 1/5, 0)", "equivalent_wavevectors": 4, "frequency_cm-1": 27, "speed_km_per_s": 3.5, "lifetime_ps": 61, "percent_of_heat": 3.0}, {"branch": 3, "at": "q = (1/5, 0, −1/7)", "equivalent_wavevectors": 2, "frequency_cm-1": 54, "speed_km_per_s": 6.0, "lifetime_ps": 31, "percent_of_heat": 3.0}], "heat_capacity_weighted_anharmonic_linewidth_percent_of_frequency": 1.6, "cubic_forces_at_classical_thermal_displacements_percent_of_harmonic": 17, "four_phonon_percent_of_heat_carrying_phonons_scattering": 9, "tunnelling_percent_of_conductivity": 6}, "structure": {"cell": {"a": 11.897, "b": 10.916, "c": 6.349, "beta": 101.59}, "sites": [["In", "4e", 0, 0.2294, 0.25], ["Al", "8f", 0.1922, 0.0933, 0.8007], ["Cr", "4e", 0, 0.5888, 0.25], ["S", "8f", 0.1096, 0.4198, 0.1169], ["S", "8f", 0.1253, 0.2649, 0.6251], ["S", "8f", 0.1334, 0.0753, 0.1112]], "relaxed_in": "r²SCAN", "starting_structure": "a calculated one from the Alexandria database"}, "ground_state": {"method": "r²SCAN", "program": "dft", "energy_above_hull_meV_per_atom": 45, "magnetic_order": "ferromagnetic", "kind_of_order_is_decided_in_this_method": false}, "notes_on_the_results": {"notes": ["The conductivity would be 11% higher without four-phonon scattering, and unchanged in the relaxation-time approximation.", "Our own correction for the longest sound waves, which phono3py's mesh samples poorly, gives 21% of the conductivity.", "The grains' walls are taken to scatter every phonon. The conductivity in grains includes 0.26 W/(m K) of tunnelling, which was calculated again with the walls' scattering added to the modes' widths. The values by axis within one grain include tunnelling.", "Tunnelling isn't calculated again for the mean values without four-phonon scattering and with one isotope of each element, but is held at 0.26 W/(m K).", "By the fitted force constants, the lowest optical mode at Γ is 66 cm⁻¹, with 70% of its kinetic energy on In and 22% on S (10% on S3); and the lowest mode of the waves that double the cell, at q = (1/2, 1/2, 0), is 53 cm⁻¹, with 46% of its kinetic energy on In, 33% on S (14% on S1 and 10% on S2) and 11% on Al. A mode can be low because its atoms are heavy, so these shares needn't show which atom is held most loosely.", "A separate calculation of its harmonic spectrum, by frozen waves, found no imaginary mode at its own wavevectors.", "The remaining notes are on the crystal's structure and ground state.", "The magnetic order is undecided, since the lowest states are too close to rank with confidence.", "The gap depends on the order: in r²SCAN and on the same k-points, another state, with opposed spins and no net moment, has a gap that is 0.07 eV wider.", "Without a U, the gap in r²SCAN of a compound with moments on an open d shell can be several times too narrow."]}, "run_times": {"this_property": ["Drawing of randomly displaced supercells: 2 s on 4 vCPUs (Intel Xeon).", "r²SCAN single point, 74 runs (spin-polarised): from 19 s (60 atoms, 6 k-points) to 2.4 min (100 atoms, 12 k-points) on 16 vCPUs (Intel Xeon), summing to 57 min.", "PBEsol+U single point (20 atoms, 30 k-points, spin-polarised): 31 s on 4 vCPUs (Intel Xeon).", "PBEsol+U single point, 2 runs (20 atoms, spin-polarised): 13 s (96 k-points) and 25 s (108 k-points) on 16 vCPUs (Intel Xeon).", "PBEsol+U relaxation (20 atoms, 48 k-points, spin-polarised, 6 steps): 21 s on 16 vCPUs (Intel Xeon).", "PBEsol+U single point with band energies, 3 runs (20 atoms, 108 k-points, spin-polarised): from 28 s (bands at 115 k-points) to 39 s (bands at 58 k-points) on 16 vCPUs (Intel Xeon), summing to 1.7 min.", "PBEsol+U DFPT permittivity and Born charges with their ground state (20 atoms, 60 k-points, further k-points of its own for the field's response, spin-polarised): 2.6 min on 16 vCPUs (Intel Xeon).", "phono3py and FourPhonon, phonon Boltzmann transport with three-phonon scattering and randomly sampled four-phonon processes, after a fit of force constants to given forces (20 atoms, 350 three-phonon q-points): 5.1 min on 16 vCPUs (AMD EPYC).", "Together these used 18 vCPU-hours."]}}